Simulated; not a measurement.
{"fragment": "CH3C(CH2)CH3", "formula": "C4H8", "face": "γ-TiAl(110)", "about": "Part of a network of reactions for the thermal atomic layer deposition of TiAl on itself. The slab was cut from the crystal at rev-vdW-DF2's lattice (a = 2.808, c = 4.064 Å), and is 8.4 Å thick, with its lowest 57% of atoms held and Al outermost. Its indices are those of the usual four-atom cell, whose a is √2 times that one. In rev-vdW-DF2 it had the lowest surface energy, by only 1 to 3%, of 8 endings of 5 low-index faces that aren't polar, each in its smallest cell, at chemical potentials midway between those of the film's equilibria with its two neighbouring solids. In rev-vdW-DF2's tests of this slab with Cl, CO and an adatom, a finer k-mesh than the energies' moved an energy of adsorption by up to 0.02 eV (1.3%), a wider cell (where the site was the same) by 0.02 eV (1.4%), and more held layers by 0.09 eV (6.0%), where the percentages are of those energies' mean size. The film is taken to be this form of the crystal, though it may grow in another, or be amorphous. The clean slab has no moment in rev-vdW-DF2, but r²SCAN+rVV10 has a magnetic state that is 5 meV an atom lower, which isn't used.", "method": "Plane-wave PAW DFT. rev-vdW-DF2 made the structures and vibrations, from starts that learned potentials proposed, and r²SCAN+rVV10, optB88-vdW and RPBE are single points on those structures. optB88-vdW is close kin to rev-vdW-DF2, so their agreement shows little, and RPBE has no dispersion, so it binds large fragments too weakly. A star marks what is adsorbed. Each fragment is alone in its cell on a clean face, where a film that grows is crowded and rough. Energies are electronic, with no zero-point energy unless they say so. The slab is Al48Ti36, with its lowest 48 atoms held, in a cell of 1.37 nm² by 25 Å, with a dipole correction. Its k-mesh is 2×2 shifted for structures and 3×3 for energies, which are extrapolated from a Gaussian smearing of 0.2 eV. Each energy had a search for lower electronic states. rev-vdW-DF2's also tested for a magnet, and the other methods have spin only where it found one. Free molecules and solids were relaxed in rev-vdW-DF2 too, in cells and meshes of their own, and each method has one cutoff for them and the slab. Atoms count as bonded within 1.22 times the sum of their covalent radii plus 0.1 Å, and hollows of different stacking aren't told apart. Wavenumbers are with the slab held still, so by the reduced mass the stretch of a bond to one of its atoms is too low, by up to about half where that atom is much the lighter.", "search": "The learned potential PET-MAD relaxed 112 starts, which were made by docking it at random sites. It then tried 64 changes to the lowest. Another learned potential relaxed 144 more starts. DFT relaxed 5 of the proposed structures.", "known_errors": ["Against 9 binding energies of H, O and small molecules on Ru, Rh and Ir, derived from measurements, the mean absolute error was 0.33 eV (29% of the mean size) in rev-vdW-DF2, 0.49 (43%) in r²SCAN+rVV10, 0.33 (29%) in optB88-vdW and 0.29 (25%) in RPBE. In rev-vdW-DF2, all of them were too strong. RPBE's error is mostly that of NH₃ and two alkanes, which it binds too weakly or not at all. In rev-vdW-DF2, 7 differences between them of over 0.2 eV (0.61 on average) were 25% off, and 100% had the right sign. So rev-vdW-DF2 missed our pass mark (0.2 eV and 25%, with differences under 50% off and 85% right in sign). Trends between faces are barely tested. No measured case had a halogen, a precursor or a large ligand, or was on Mo or a compound.", "A random 75 early fragments were searched again, about three times as hard and from another seed. In rev-vdW-DF2 that found a state over 0.1 eV lower (3% of a mean formation energy) in 6 of them, by at most 0.8 eV. The larger ones among them had had about 50 to 65 starts on PET-MAD, where later ones have 112."], "adsorption_energy_eV": {"reaction": "CH3C(CH2)CH3(g) → CH3C(CH2)CH3*", "rev-vdW-DF2": -0.52, "r²SCAN+rVV10": -0.56, "optB88-vdW": -0.58, "RPBE": 0.09, "range": "0.67 eV, 153% of their mean size (0.06 eV without RPBE)", "signs": "differ, but only by RPBE's"}, "formation_energy_eV": {"reaction": "4 CH4(g) → CH3C(CH2)CH3* + 4 H2(g)", "rev-vdW-DF2": 2.77, "r²SCAN+rVV10": 3.14, "optB88-vdW": 2.69, "RPBE": 3.76, "range": "1.07 eV, 35% of their mean size (0.45 eV without RPBE)", "signs": "agree"}, "desorption": {"about": "Whole, by detailed balance with an ideal gas, assuming that every collision sticks with no barrier, on 15 sites a nm². It may react sooner. The adsorbate's atoms vibrate harmonically on a rigid slab, with imaginary modes and those under 50 cm⁻¹ raised to that, which understates the entropy of what is loosely bound.", "°C": [200, 300, 400], "rev-vdW-DF2_zero_point_change_on_adsorbing_eV": 0.01, "free_energy_of_adsorption_at_10_Pa_eV": {"rev-vdW-DF2": [0.64, 0.87, 1.1], "r²SCAN+rVV10": [0.6, 0.83, 1.06], "optB88-vdW": [0.59, 0.82, 1.04]}, "log10_rate_constant_per_s": {"rev-vdW-DF2": [10.9, 11.6, 12.2], "r²SCAN+rVV10": [10.4, 11.3, 11.9], "optB88-vdW": [10.3, 11.2, 11.8], "range": [0.6, 0.4, 0.4]}, "unbound_at_this_structure_or_too_weakly_bound_for_a_rate_in": ["RPBE"]}, "in_rev-vdW-DF2": {"bonded": "no bond to the slab", "bonds_to_the_slab_Å": "none, and the nearest contact is 2.62 Å", "own_bonds_Å": {"C1–C4": 1.36, "C4–C5": 1.5, "C4–C9": 1.5}, "bader_charge_e": -0.07, "bader_charges_e": {"C1": -0.2, "C4": -0.01, "C5": 0.01, "C9": 0.01}, "work_function_eV": {"clean": 4.29, "with_it": 3.84}, "largest_move_of_a_slab_atom_Å": 0.11, "wavenumbers_cm-1": "38 48 68 80 117 137 143 193 381 427 429 723 806 873 929 958 968 1044 1053 1268 1353 1355 1375 1404 1414 1425 1442 1599 2903 2907 2962 2966 3015 3017 3034 3120", "poses_and_their_eV_above_it_on_the_structures_mesh": [["no bond to the slab", 0.0], ["no bond to the slab", 0.04]], "structure_Å": "C1 0.00 0.00 2.66; H2 -0.57 0.93 2.58; H3 -0.57 -0.93 2.58; C4 1.30 0.00 3.05; C5 2.07 -1.26 3.26; H6 2.91 -1.32 2.55; H7 1.44 -2.16 3.12; H8 2.50 -1.29 4.27; C9 2.06 1.27 3.25; H10 1.43 2.17 3.12; H11 2.49 1.30 4.27; H12 2.90 1.33 2.54"}, "run_times": ["a search for a fragment's poses with the learned potential PET-MAD (96 atoms): 607 s on 16 vCPUs (AMD EPYC).", "relaxations with a learned potential, and not DFT (96 atoms): 20 s on one shared H100.", "rev-vdW-DF2 relaxation of a slab, 6 runs (84 to 96 atoms): 24 to 227 s each on 16 vCPUs (AMD EPYC, Intel Xeon).", "rev-vdW-DF2 single point on a slab, with a search for lower electronic states, 3 runs (84 to 96 atoms): 22 to 357 s each on 16 vCPUs (AMD EPYC).", "r²SCAN+rVV10 single point on a slab, with a search for lower electronic states, 2 runs (84 to 96 atoms): 85 to 331 s each on 16 vCPUs (AMD EPYC, Intel Xeon).", "optB88-vdW single point on a slab, with a search for lower electronic states, 2 runs (84 to 96 atoms): 35 to 121 s each on 16 vCPUs (AMD EPYC, Intel Xeon).", "RPBE single point on a slab, with a search for lower electronic states, 2 runs (84 to 96 atoms): 26 to 84 s each on 16 vCPUs (AMD EPYC, Intel Xeon).", "rev-vdW-DF2 force constants of an adsorbate by finite differences in the DFT code, 2 runs (96 atoms): 487 to 1,351 s each on 16 vCPUs (AMD EPYC, Intel Xeon)."]}